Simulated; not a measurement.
{"formula": "CsMgAsO4", "space_group": "R-3", "property": "relaxed structure and formation energy", "method": {"name": "r²SCAN", "program": "dft", "known_error": "On oxides and halides in our tests, it missed measured formation enthalpies by 0.07 eV per atom and volumes by 1% on average. Its competing phases and elements may have used any of our builds. Put on one zero, their energies agreed within 0.13 meV per atom in nine of ten, but about one magnetic run in fifty ended in another state."}, "notes": ["A learned potential took the relaxation's first steps, and DFT finished it. No distortion of lower symmetry was looked for, except any that an order of spins or orbitals brings, so the crystal may be unstable against one.", "The hull is built from a list of measured and predicted phases of these elements, in the same method. Most of those were relaxed by a learned potential and then loosely by DFT, which in a few left the potential's cell as it was.", "A label such as O1 counts that element's sites, in the structure's order.", "The formation energy is relative to bcc Cs, hcp Mg, black As (not its usual form) and O₂ molecules.", "Our list of phases has no other structure of this formula, so none was compared.", "The gap in r²SCAN is typically 20 to 30% too narrow, by our tests."], "structure": {"cell": {"a": 5.099, "c": 31.198}, "sites": [["Cs", "6c", 0, 0, 0.2105], ["Mg", "6c", 0, 0, 0.3351], ["As", "6c", 0, 0, 0.0548], ["O", "6c", 0, 0, 0.1084], ["O", "18f", 0.0057, 0.3206, 0.9627]], "relaxed_in": "r²SCAN", "before_relaxation": {"source": "a guess, made by putting other elements into another crystal's structure, and relaxing or resizing it with learned potentials", "space_group": "R-3", "cell": {"a": 5.094, "c": 31.406}, "sites": [["Cs", "6c", 0, 0, 0.2108], ["Mg", "6c", 0, 0, 0.3351], ["As", "6c", 0, 0, 0.0544], ["O", "6c", 0, 0, 0.1077], ["O", "18f", 0.0062, 0.3216, 0.9629]]}}, "values": {"formation_energy_eV_per_atom": -2.136, "energy_above_hull_meV_per_atom": 0, "cohesive_energy_eV_per_atom": 4.51, "band_gap_eV": 4.54, "gap_is_direct": false, "least_direct_gap_eV": 4.61, "density_g_per_cm3": 4.2, "volume_Å3_per_atom": 16.72, "magnetic_order": "none", "dimensions_of_bonding": 3, "is_polar": false, "nearest_neighbours_Å": {"As–O": 1.67, "Mg–O": 2.08, "Cs–O": 2.98}, "neighbours": {"Cs": "7 O (3 at 2.98 and 4 at 3.18 Å)", "Mg": "6 O (3 at 2.08 and 3 at 2.11 Å) [MgO₆ octahedron, angles 85 to 94°]", "As": "4 O (1 at 1.67 and 3 at 1.71 Å) [AsO₄ tetrahedron]", "O1": "1 As at 1.67 Å and 4 Cs (3 at 2.98 and 1 at 3.18 Å)", "O2": "1 As at 1.71 Å, 2 Mg at 2.08 and 2.11 Å and 1 Cs at 3.18 Å"}, "shortest_distances_of_other_pairs_Å": {"Mg–Mg": 2.95, "Cs–Mg": 3.89}, "lowest_mixture_of_other_formulas": [{"formula": "Cs5As3O10", "space_group": "P2_12_12_1", "share_of_atoms": 0.514, "formation_energy_eV_per_atom": -1.785, "structure_is_by_analogy": true}, {"formula": "Mg17O4(AsO6)2(AsO4)4", "space_group": "P2_1/c", "share_of_atoms": 0.393, "formation_energy_eV_per_atom": -2.463, "structure_is_from": "the Materials Project"}, {"formula": "Mg3(AsO4)2", "space_group": "I-4", "share_of_atoms": 0.093, "formation_energy_eV_per_atom": -2.233, "structure_is_from": "the Materials Project"}], "energy_above_that_mixture_meV_per_atom": -44}, "notes_on_the_results": {"notes": ["Through its 6 O, Mg shares edges with 3 Mg, and corners with 6 As. Through its 4 O, As shares corners with 6 Mg. That count leaves out Cs.", "The relaxed crystal is itself among the listed phases, one built by analogy with a form of KMgAsO₄.", "No moments survive from a start with parallel spins.", "The band gap is indirect, from a point near k = (0.23, 0.34, 0.77) to Γ. The least direct gap lies at Γ. Here k is in the reciprocal axes of the conventional cell."]}, "run_times": {"relaxation_and_ground_state": ["The learned potential PET-MAD, first guess at the structure, which DFT may not use (14 atoms): 11 s on 4 vCPUs (AMD EPYC).", "r²SCAN single point, 2 runs (14 atoms): 9 s (200 k-points) and 14 s (49 k-points, spin-polarised) on 4 vCPUs.", "r²SCAN relaxation (14 atoms, 49 k-points, 6 steps): 8 s on 4 vCPUs (AMD EPYC).", "r²SCAN single point with band energies, 2 runs (14 atoms, 49 k-points): 8 s (bands at 18 k-points) and 18 s (bands at 47 k-points) on 4 vCPUs (Intel Xeon).", "Together these used 4.5 vCPU-minutes."]}}